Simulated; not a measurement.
{"formula": "Ca2CoO4", "space_group": "P2_1/c", "property": "orbital make-up of the electronic states", "method": {"name": "r²SCAN+U (U = 2.3 eV on Co), with Löwdin's projections of the states", "program": "our DFT code", "known_error": "In our tests on eleven compounds of Cr to Ni, VASP's U, which acts on other orbitals than our DFT code's, gave the d states 1 to 9 points more of the valence edge, in one made the lowest empty state another band's, and moved the d states' centre up by up to 0.4 eV and the anion's p down by up to 0.6 in the five where those were compared, while another choice of orbitals often changes a share by 10 to 60% of itself."}, "notes": ["Our DFT code projects the states on free atoms' orbitals, made orthogonal by Löwdin's method, and our own script averages over energy, so counts and shares are approximate.", "A shell's centre is the mean energy of the middle 80% of its filled states, over all its element's atoms, and its marks are the means around their 10% and 90% points. Its count includes its share of the bonds, so a formally empty shell has one too.", "What a shell has below the lowest energy that is counted, as in the 2s bands of N, O and F, is left out, so its count can be short.", "Energies are from the valence-band top, and states are counted down to −12 eV. A shell may have gaps between its marks, so its centre is a mean and needn't be a level. Weight in a distant band can pull a mark far out, and the centre too.", "The U lowers the filled states of the shell that it acts on and raises the empty ones, so these figures depend on its size.", "The shares of the highest filled and the lowest empty state are means over any states that are degenerate with them. Those within 0.3 eV can differ, since a flatter band nearby can outweigh that state.", "The rest of the states lies in shells that aren't named, such as most elements' outer s, or in no orbital, as between the atoms. Most metals' empty p shells aren't projected on, so their neighbours' counts and shares take in part of that weight.", "The empty d shell of Ca is projected on for the shares, and not for the counts.", "The d shell of Ca is wide enough to take in part of the neighbours' states, so its weight in the filled states can be too high.", "The remaining notes are on the crystal's structure and ground state.", "In our tests on oxides, the gap in r²SCAN with a U missed measured ones by 0.5 eV on average, and was about as often too wide as too narrow.", "r²SCAN+U can choose the wrong magnetic order, or give one to a crystal that really has none."], "caution": "The crystal's structure or ground state is in some doubt; see the notes after the results.", "structure": {"cell": {"a": 5.667, "b": 6.899, "c": 10.365, "beta": 115.63}, "sites": [["Ca", "4e", 0.0041, -0.0021, 0.2992], ["Ca", "4e", 0.2835, 0.6467, 0.564], ["Co", "4e", 0.3597, 0.2185, 0.5832], ["O", "4e", 0.1344, 0.1547, 0.1351], ["O", "4e", 0.2603, 0.5246, 0.0522], ["O", "4e", 0.2932, 0.1562, 0.9187], ["O", "4e", 0.3026, 0.7403, 0.7928]], "relaxed_in": "r²SCAN+U (U = 2.3 eV on Co)", "starting_structure": "a guess, made by putting other elements into another crystal's structure, and relaxing or resizing it with learned potentials"}, "values": {"filled_shells": {"Co 3d": {"electrons_per_atom": 6.7, "centre_eV": -5.02, "lower_mark_eV": -6.5, "upper_mark_eV": -1.2}, "O 2p": {"electrons_per_atom": 5.2, "centre_eV": -1.99, "lower_mark_eV": -4.0, "upper_mark_eV": -0.4}}, "shares_within_0.3_eV_of_the_valence_band_top_percent": {"O 2p": 82, "Co 3d": 13, "Ca 3d": 3, "the rest": 2}, "shares_within_0.3_eV_of_the_conduction_band_bottom_percent": {"Co 3d": 66, "O 2p": 29, "Ca 3d": 3, "the rest": 2}, "shares_of_the_highest_filled_state_percent": {"O 2p": 82, "Co 3d": 15, "Ca 3d": 2, "the rest": 2}, "shares_of_the_lowest_empty_state_percent": {"Co 3d": 69, "O 2p": 26, "Ca 3d": 3, "the rest": 2}}, "ground_state": {"method": "r²SCAN+U", "program": "our DFT code", "energy_above_hull_meV_per_atom": 69, "magnetic_order": "antiferromagnetic"}, "notes_on_the_results": {"notes": ["The remaining notes are on the crystal's structure and ground state.", "Another structure of this formula, one built by analogy with a form of Ca₂MnO₄, in space group I4_1/acd, lies 19 meV per atom below the crystal.", "A non-collinear magnetic order, of which none was calculated, is likely to be lower."]}, "run_times": {"this_property": ["Our DFT code, r²SCAN+U single point with density of states, 2 runs (56 atoms, 36 k-points, 288-point k-mesh for the density of states, spin-polarised): 4.7 to 5.5 min each on 16 vCPUs.", "Of these, the runs added for the analysis of the shells (methods run: r²SCAN+U) used 76 vCPU-minutes.", "Of these, the runs added for the analysis of the band edges (methods run: r²SCAN+U) used 88 vCPU-minutes.", "A calculation may also rest on runs that weren't added for it."]}}